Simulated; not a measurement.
{"material": "AuGa on Ge(001)", "family": "metallic compounds on silicon and germanium", "design": {"semiconductor": "Ge", "face": "(001)", "contact": "AuGa"}, "name": "AuGa on Ge(001)", "semiconductor": "Ge", "semiconductor_face": "(001)", "contact": "AuGa", "contact_structure": "relaxed from COD 9008926", "contact_space_group": "Pnma", "spin": "none, so any magnetic order is left out", "terminating_element": null, "segregated_element": null, "method": "Periodic cells of alternating semiconductor and contact, each with two interfaces and its own orientation of the contact, which takes the strain. The learned potential PET-MAD chose each cell's endings and arrangement. Our DFT code then relaxed all but the semiconductor's middle in r²SCAN (PAW, 480 eV). A barrier joins r²SCAN's Fermi level to the bulk's HSE06 band edges through the electrostatic potential in that middle, with spin–orbit coupling in the valence edge. It and the interface energy are means of the cell's two interfaces. The interface energy is against the bulk semiconductor and the strained contact, whose strain energy is the learned potential's, at the chemical potentials given, which are in the middle of any range that is left free, and against the pure element for any added atoms. That with no reservoir has each cell at the potentials that favour it least, of those that the two crystals allow. A relaxation has settled once its forces are under 0.12 eV/Å and the next step promises under 0.03 eV, or once they are under 0.35 eV/Å and two steps have gained under 0.03 eV.", "check_against_measurements": {"summary": "This method failed its comparison with measurements on such contacts. Against published barriers of 12 compound contacts on Si and Ge, half of them sputtered nitrides and most with one reading, it was 0.30 eV off (root mean square). The difference between two contacts was 0.36 eV off, which is worse than the 0.26 eV of predicting none, and had the right sign in only 7 of 18 pairs that differ by 0.2 eV or more. Three of the nitrides, including the worst miss, had an amorphous layer at the interface, which the calculation lacks, but it fails without them too. SiGe and interface energies are unchecked. So these values are this method's, and aren't known to be a real contact's.", "properties": {}}, "known_limit": "In the comparison with measurements, six of the seven contacts on Ge whose electron barriers were calculated under 0.35 eV measure 0.49 to 0.60 eV. So a low calculated electron barrier on Ge, or a high one for holes, is probably not a real contact's.", "notes": ["with one cell, the barrier is that of the arrangement found, and another search could give a different one", "every interface is clean and at 0 K; the search lets the outer 3 to 4 Å of each crystal mix, which for a reactive metal can take up most or all of the contact, as that may be only 11 Å thick", "the search is short and can miss the lowest arrangement, and the barriers have no image lowering or band bending", "the k-mesh is shifted to leave out the zone's centre, so states at a band's very edge aren't sampled; a negative barrier means that the Fermi level lies in the band, and its size is rough", "VASP supplied the band edges' small steps from the k-mesh to the true extrema, and the spin–orbit shift"], "caution": "Some of these results are doubtful; see the notes after them.", "electron_barrier_eV": 0.66, "hole_barrier_eV": -0.01, "hse06_band_gap_eV": 0.65, "interface_energy_J_per_m2": 0.68, "interface_energy_with_no_reservoir_J_per_m2": 0.74, "values_are": "means over the cells", "cells_without_a_result": 0, "barrier_standard_error_eV": 0.14, "barrier_standard_error_is": "from the 0.14 eV by which such a contact's cells usually scatter", "chemical_potentials_against_the_elements_eV": {"Ge": 0.0, "Au": -0.22, "Ga": -0.22}, "cells": [{"contact_face": "(010)", "contact_strains_percent": [2.4, -0.1], "area_angstrom2": 80.5, "formula": "Au36Ga33Ge80", "electron_barrier_eV": 0.66, "hole_barrier_eV": -0.01, "interface_energy_J_per_m2": 0.68, "k_mesh": [4, 4, 1], "largest_force_eV_per_angstrom": 0.053, "relaxation_settled": true, "thickest_mixed_layer_angstrom": 0.0, "contact_atoms": 69, "contact_atoms_over_3.6_angstrom_from_the_semiconductors": 50, "structure_from_the_learned_potential": {"lattice_angstrom": [[4.013, 8.027, 0.0], [-8.027, 4.013, 0.0], [-0.306, 2.051, 38.651]], "species": ["Au", "Au", "Ga", "Ga", "Au", "Au", "Ga", "Ga", "Au", "Au", "Au", "Ga", "Au", "Ga", "Ge", "Ge", "Ge", "Ge", "Ge", "Ge", "Ge", "Ge", "Ge", "Ge", "Ge", "Ge", "Ge", "Ge", "Ge", "Ge", "Ge", "Ge", "Ge", "Ge", "Ge", "Ge", "Ge", "Ge", "Ge", "Ge", "Ge", "Ge", "Ge", "Ge", "Ge", "Ge", "Ge", "Ge", "Ge", "Ge", "Ge", "Ge", "Ge", "Ge", "Ge", "Ge", "Ge", "Ge", "Ge", "Ge", "Ge", "Ge", "Ge", "Ge", "Ge", "Ge", "Ge", "Ge", "Ge", "Ge", "Ge", "Ge", "Ge", "Ge", "Ge", "Ge", "Ge", "Ge", "Ge", "Ge", "Ge", "Ge", "Ge", "Ge", "Ge", "Ge", "Ge", "Ge", "Ge", "Ge", "Ge", "Ge", "Ge", "Ge", "Ga", "Au", "Ga", "Au", "Au", "Ga", "Au", "Ga", "Ga", "Au", "Ga", "Au", "Au", "Au", "Ga", "Ga", "Ga", "Ga", "Ga", "Au", "Au", "Au", "Au", "Ga", "Ga", "Ga", "Ga", "Au", "Au", "Au", "Au", "Ga", "Ga", "Ga", "Ga", "Au", "Au", "Au", "Au", "Ga", "Ga", "Ga", "Ga", "Au", "Au", "Au", "Au", "Ga", "Ga", "Ga", "Ga", "Au", "Au", "Au", "Au"], "cartesian_positions_angstrom": [[-0.366, 6.01, -14.858], [-6.509, 3.967, -14.719], [-4.022, 3.154, -14.707], [-2.264, 7.826, -14.634], [2.257, 7.654, -14.601], [-3.764, 5.649, -14.455], [-0.181, 1.942, -14.587], [2.126, 5.039, -14.333], [-1.589, 9.768, -13.106], [-2.465, 1.9, -13.101], [0.057, 3.913, -12.984], [0.061, 7.782, -12.923], [-4.25, 7.807, -12.811], [-3.991, 11.881, -12.622], [-3.993, 5.6, -11.468], [-4.091, 9.82, -11.374], [0.004, 5.872, -11.391], [0.065, 1.993, -11.384], [-3.997, 2.984, -11.314], [-2.011, 10.075, -10.02], [-2.011, 5.97, -9.999], [-1.991, 2.095, -9.977], [-5.949, 5.999, -9.961], [1.967, 5.992, -9.922], [-1.963, 8.026, -8.62], [1.972, 8.059, -8.576], [-5.988, 8.006, -8.518], [-6.061, 4.019, -8.508], [-1.962, 4.046, -8.471], [-3.963, 8.038, -7.14], [-0.008, 8.032, -7.125], [3.969, 8.041, -7.108], [-4.019, 4.01, -7.105], [0.044, 4.006, -7.072], [-0.002, 10.032, -5.682], [-4.006, 6.029, -5.694], [-4.017, 10.035, -5.691], [-0.002, 2.002, -5.664], [0.008, 6.031, -5.68], [2.007, 6.02, -4.257], [-2.007, 2.007, -4.257], [-2.007, 6.02, -4.257], [-2.007, 10.033, -4.257], [-6.02, 6.02, -4.257], [2.007, 8.027, -2.838], [-2.007, 4.013, -2.838], [-2.007, 8.027, -2.838], [-6.02, 4.013, -2.838], [-6.02, 8.027, -2.838], [-4.013, 8.027, -1.419], [0.0, 0.0, -1.419], [0.0, 4.013, -1.419], [0.0, 8.027, -1.419], [-4.013, 4.013, -1.419], [-4.013, 10.033, 0.0], [0.0, 2.007, 0.0], [0.0, 6.02, 0.0], [0.0, 10.033, 0.0], [-4.013, 6.02, 0.0], [-2.007, 6.02, 1.419], [-2.007, 10.033, 1.419], [-6.02, 6.02, 1.419], [2.007, 6.02, 1.419], [-2.007, 2.007, 1.419], [-2.007, 8.027, 2.838], [-6.02, 4.013, 2.838], [-6.02, 8.027, 2.838], [2.007, 8.027, 2.838], [-2.007, 4.013, 2.838], [0.0, 4.013, 4.257], [0.0, 8.027, 4.257], [-4.013, 4.013, 4.257], [-4.013, 8.027, 4.257], [0.0, 0.0, 4.257], [0.044, 6.011, 5.657], [-0.002, 10.039, 5.694], [-4.032, 6.009, 5.689], [-3.988, 10.039, 5.701], [-0.052, 2.012, 5.686], [-1.964, 6.014, 7.039], [2.026, 5.992, 7.119], [-6.083, 5.984, 7.1], [-1.981, 10.05, 7.148], [-2.043, 2.029, 7.167], [-1.98, 7.993, 8.478], [1.971, 7.994, 8.534], [-6.033, 7.971, 8.545], [-1.994, 4.09, 8.574], [-6.085, 4.013, 8.623], [-4.029, 4.919, 9.876], [-3.96, 7.649, 9.917], [-0.025, 7.971, 9.964], [0.027, 3.984, 10.041], [-4.127, 11.753, 10.05], [-0.082, 1.819, 11.276], [-4.469, 9.709, 11.499], [-0.076, 9.835, 11.597], [-0.035, 5.979, 11.575], [-5.758, 3.823, 11.786], [-2.525, 6.655, 11.925], [-2.742, 4.042, 11.993], [1.934, 7.068, 13.008], [-0.385, 4.037, 13.257], [-1.935, 1.658, 13.221], [-2.513, 9.985, 13.353], [-6.827, 5.981, 13.492], [-0.673, 8.044, 13.503], [-4.024, 7.819, 13.616], [-4.4, 5.222, 13.632], [-0.492, 0.634, 15.108], [-2.342, 6.689, 15.281], [-0.08, 9.902, 15.174], [-6.175, 7.868, 15.153], [-6.016, 3.723, 15.278], [0.11, 5.8, 15.165], [-2.634, 4.048, 15.16], [-4.74, 10.085, 15.138], [-0.559, 3.97, 16.927], [-2.594, 9.913, 16.978], [-4.291, 5.079, 16.967], [1.747, 7.139, 16.916], [-1.991, 1.772, 16.922], [-4.044, 7.735, 16.987], [-6.787, 6.024, 16.913], [-0.705, 8.048, 16.963], [-0.416, 0.668, 18.714], [-2.377, 6.669, 18.732], [-0.11, 9.871, 18.731], [-6.163, 7.812, 18.723], [-5.976, 3.778, 18.711], [0.093, 5.783, 18.711], [-2.684, 4.032, 18.753], [-4.741, 10.045, 18.718], [-0.539, 3.964, 20.501], [-2.606, 9.949, 20.456], [-4.301, 5.126, 20.507], [1.731, 7.112, 20.539], [-1.978, 1.752, 20.511], [-4.006, 7.753, 20.477], [-6.783, 6.025, 20.535], [-0.754, 8.026, 20.475], [-0.463, 0.622, 22.322], [-2.446, 6.755, 22.371], [-0.114, 9.96, 22.161], [-6.076, 7.866, 22.305], [-6.009, 3.747, 22.19], [0.085, 5.781, 22.24], [-2.64, 4.086, 22.25], [-4.7, 10.047, 22.329]]}, "structure_relaxed_in_r2scan": {"lattice_angstrom": [[4.013, 8.027, 0.0], [-8.027, 4.013, 0.0], [-0.315, 2.053, 38.621]], "species": ["Au", "Au", "Ga", "Ga", "Au", "Au", "Ga", "Ga", "Au", "Au", "Au", "Ga", "Au", "Ga", "Ge", "Ge", "Ge", "Ge", "Ge", "Ge", "Ge", "Ge", "Ge", "Ge", "Ge", "Ge", "Ge", "Ge", "Ge", "Ge", "Ge", "Ge", "Ge", "Ge", "Ge", "Ge", "Ge", "Ge", "Ge", "Ge", "Ge", "Ge", "Ge", "Ge", "Ge", "Ge", "Ge", "Ge", "Ge", "Ge", "Ge", "Ge", "Ge", "Ge", "Ge", "Ge", "Ge", "Ge", "Ge", "Ge", "Ge", "Ge", "Ge", "Ge", "Ge", "Ge", "Ge", "Ge", "Ge", "Ge", "Ge", "Ge", "Ge", "Ge", "Ge", "Ge", "Ge", "Ge", "Ge", "Ge", "Ge", "Ge", "Ge", "Ge", "Ge", "Ge", "Ge", "Ge", "Ge", "Ge", "Ge", "Ge", "Ge", "Ge", "Ga", "Au", "Ga", "Au", "Au", "Ga", "Au", "Ga", "Ga", "Au", "Ga", "Au", "Au", "Au", "Ga", "Ga", "Ga", "Ga", "Ga", "Au", "Au", "Au", "Au", "Ga", "Ga", "Ga", "Ga", "Au", "Au", "Au", "Au", "Ga", "Ga", "Ga", "Ga", "Au", "Au", "Au", "Au", "Ga", "Ga", "Ga", "Ga", "Au", "Au", "Au", "Au", "Ga", "Ga", "Ga", "Ga", "Au", "Au", "Au", "Au"], "cartesian_positions_angstrom": [[-0.394, 6.005, -14.82], [-6.446, 4.007, -14.645], [-4.004, 3.138, -14.661], [-2.248, 7.802, -14.547], [2.23, 7.662, -14.583], [-3.727, 5.641, -14.383], [-0.173, 1.942, -14.568], [2.084, 5.05, -14.31], [-1.609, 9.762, -13.07], [-2.415, 1.924, -13.074], [0.063, 3.93, -12.947], [0.096, 7.8, -12.882], [-4.282, 7.812, -12.788], [-4.005, 11.872, -12.634], [-3.981, 5.557, -11.479], [-4.102, 9.835, -11.358], [0.014, 5.889, -11.351], [0.024, 1.98, -11.362], [-4.003, 2.95, -11.302], [-2.011, 10.051, -10.002], [-2.028, 5.972, -9.993], [-2.017, 2.081, -9.946], [-5.944, 6.007, -9.987], [1.967, 5.984, -9.895], [-1.971, 8.012, -8.596], [1.97, 8.047, -8.551], [-5.996, 7.989, -8.508], [-6.066, 4.019, -8.526], [-1.967, 4.043, -8.471], [-3.973, 8.036, -7.127], [-0.012, 8.015, -7.111], [3.978, 8.039, -7.108], [-4.024, 4.012, -7.116], [0.035, 3.997, -7.07], [-0.005, 10.029, -5.689], [-4.008, 6.026, -5.693], [-4.015, 10.034, -5.69], [-0.003, 1.998, -5.664], [0.007, 6.018, -5.675], [2.007, 6.02, -4.257], [-2.007, 2.007, -4.257], [-2.007, 6.02, -4.257], [-2.007, 10.033, -4.257], [-6.02, 6.02, -4.257], [2.007, 8.027, -2.838], [-2.007, 4.013, -2.838], [-2.007, 8.027, -2.838], [-6.02, 4.013, -2.838], [-6.02, 8.027, -2.838], [-4.013, 8.027, -1.419], [0.0, 0.0, -1.419], [0.0, 4.013, -1.419], [0.0, 8.027, -1.419], [-4.013, 4.013, -1.419], [-4.013, 10.033, 0.0], [0.0, 2.007, 0.0], [0.0, 6.02, 0.0], [0.0, 10.033, 0.0], [-4.013, 6.02, 0.0], [-2.007, 6.02, 1.419], [-2.007, 10.033, 1.419], [-6.02, 6.02, 1.419], [2.007, 6.02, 1.419], [-2.007, 2.007, 1.419], [-2.007, 8.027, 2.838], [-6.02, 4.013, 2.838], [-6.02, 8.027, 2.838], [2.007, 8.027, 2.838], [-2.007, 4.013, 2.838], [0.0, 4.013, 4.257], [0.0, 8.027, 4.257], [-4.013, 4.013, 4.257], [-4.013, 8.027, 4.257], [0.0, 0.0, 4.257], [0.032, 6.009, 5.655], [0.002, 10.032, 5.686], [-4.033, 6.01, 5.694], [-4.001, 10.039, 5.689], [-0.056, 2.015, 5.685], [-1.969, 6.008, 7.047], [2.019, 5.996, 7.106], [-6.085, 5.99, 7.094], [-1.985, 10.031, 7.119], [-2.046, 2.032, 7.167], [-2.012, 7.991, 8.475], [1.97, 7.992, 8.528], [-6.044, 7.985, 8.534], [-2.012, 4.087, 8.586], [-6.095, 3.997, 8.577], [-4.076, 4.91, 9.844], [-3.986, 7.606, 9.899], [-0.038, 7.988, 9.935], [0.024, 3.968, 10.031], [-4.114, 11.731, 10.026], [-0.072, 1.792, 11.276], [-4.468, 9.691, 11.485], [-0.06, 9.84, 11.57], [-0.019, 5.98, 11.548], [-5.745, 3.87, 11.779], [-2.497, 6.678, 11.884], [-2.742, 4.068, 11.952], [1.911, 7.08, 12.969], [-0.409, 4.046, 13.245], [-1.951, 1.676, 13.18], [-2.488, 9.966, 13.278], [-6.81, 6.016, 13.476], [-0.675, 8.04, 13.487], [-4.006, 7.829, 13.615], [-4.393, 5.236, 13.63], [-0.489, 0.652, 15.058], [-2.325, 6.715, 15.285], [-0.078, 9.89, 15.161], [-6.148, 7.881, 15.142], [-6.038, 3.699, 15.207], [0.122, 5.804, 15.136], [-2.645, 4.055, 15.161], [-4.756, 10.107, 15.107], [-0.544, 3.969, 16.907], [-2.608, 9.934, 16.973], [-4.299, 5.073, 16.964], [1.74, 7.135, 16.913], [-1.985, 1.753, 16.902], [-4.022, 7.734, 16.996], [-6.763, 6.03, 16.863], [-0.694, 8.079, 16.99], [-0.419, 0.679, 18.715], [-2.349, 6.661, 18.706], [-0.119, 9.91, 18.752], [-6.158, 7.81, 18.713], [-6.004, 3.786, 18.706], [0.122, 5.767, 18.703], [-2.655, 4.035, 18.732], [-4.751, 10.058, 18.725], [-0.537, 3.969, 20.516], [-2.636, 9.98, 20.494], [-4.311, 5.122, 20.473], [1.724, 7.111, 20.574], [-1.963, 1.722, 20.534], [-3.988, 7.75, 20.457], [-6.771, 6.063, 20.552], [-0.787, 8.031, 20.446], [-0.409, 0.662, 22.374], [-2.454, 6.734, 22.353], [-0.108, 9.923, 22.148], [-6.042, 7.887, 22.336], [-5.966, 3.762, 22.234], [0.102, 5.79, 22.253], [-2.65, 4.086, 22.222], [-4.678, 10.079, 22.39]]}}], "notes_on_the_results": {"notes": ["at hole barriers under 0.02 eV the Fermi level is inside r²SCAN's own valence band, whose holes may hold the barrier up", "the search could add or remove atoms at the chemical potentials given, as if from a reservoir, and the interface energy includes what that gained; had the two crystals been their only source, with pure elements left over, the same cells would give 0.74 J/m², or less if those elements reacted in turn"]}, "run_times": ["structure search with the learned potential PET-MAD (149 atoms): 1,117 s on 16 vCPUs (AMD EPYC).", "r²SCAN relaxation in our DFT code (149 atoms): 177 s on 16 vCPUs (AMD EPYC).", "r²SCAN single point in our DFT code (149 atoms): 606 s on 60 vCPUs (Intel Xeon)."]}